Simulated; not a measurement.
{"formula": "ZnNpO4", "space_group": "Cmmm", "property": "effective masses", "method": {"name": "r²SCAN without spin–orbit coupling or phonons, as the bare bands' conductivity masses, averaged over each edge's carriers at 300 K", "program": "The DFT code and BoltzTraP2 26.3.1"}, "notes": ["A carrier's mass is the harmonic mean over directions.", "The distance to the next band is the least at one k-point, among the states within 0.1 eV of the edge.", "The masses are averaged over magnetic domains.", "The moments are held in their order, which a real crystal may have lost at 300 K. Another order, even of nearly the same energy, can halve or double a heavy mass.", "In reality an actinide's 5f bands are much changed by spin–orbit coupling and by correlation, which are left out, so the figures for any edge that is made of them are only a rough guide.", "The remaining notes are on the crystal's structure and ground state.", "A partly filled 5f shell has several states in r²SCAN, and a calculation can end in one that is up to 0.1 eV per atom above the lowest, with another gap and another ranking of the magnetic orders.", "The ground state's moments on neptunium are the spins alone, without the orbital moments that spin–orbit coupling brings. The real moments on neptunium, and their order, may be quite different, or they may vanish.", "r²SCAN puts the filled 5f levels of neptunium too high and the empty ones too low, so the real gap may be much wider than r²SCAN's, as it was by 1.5 to 2 eV in our tests of three dioxides.", "With spin–orbit coupling a gap in r²SCAN is usually too narrow, so it needn't be nearer the real one than the gap without.", "r²SCAN can choose the wrong magnetic order, or give one to a crystal that really has none."], "caution": "Some of these results are doubtful; see the notes after them.", "structure": {"cell": {"a": 6.527, "b": 6.5, "c": 3.482}, "sites": [["Zn", "2a", 0, 0, 0], ["Np", "2c", 0.5, 0, 0.5], ["O", "4h", 0.2072, 0, 0.5], ["O", "4i", 0, 0.3026, 0]], "relaxed_in": "r²SCAN", "starting_structure": "a calculated one, made by putting other elements into a structure from the Materials Project or the Crystallography Open Database and relaxing it with the learned potential PET-OMat"}, "values": {"electron_mass_mₑ": 3.5, "electron_masses_by_direction_mₑ": {"along c": 1.6, "along a": 7.4, "along b": 12}, "electron_density_of_states_mass_mₑ": 4.7, "effective_density_of_conduction_states_at_300_K_per_cm3": 2.6e+20, "distance_to_the_next_conduction_band_of_its_spin_eV": 0.09, "hole_mass_mₑ": 28, "hole_masses_by_direction_mₑ": {"along b": 19, "along c": 29, "along a": 46}, "hole_density_of_states_mass_mₑ": 18, "effective_density_of_valence_states_at_300_K_per_cm3": 2e+21, "distance_to_the_next_valence_band_of_its_spin_eV": 0.54}, "ground_state": {"method": "r²SCAN", "program": "dft", "energy_above_hull_meV_per_atom": 0, "magnetic_order": "antiferromagnetic"}, "notes_on_the_results": {"notes": ["The gap of these bands, 1.32 eV, is well under HSE06's, 3.11, so their edges may be other states than the real ones, or have other shapes.", "The magnetic cell is twice as large as the crystal's primitive cell. That folds the bands, so the next band can be the same one, brought from another wavevector."], "on_the_method": {"known_error": "We have no test on magnets or on bands as narrow as its electrons' and holes', whose masses depend strongly on the functional, and whose real carriers often hop as small polarons."}}, "run_times": {"this_property": ["r²SCAN single point with band energies, 5 runs (12 atoms, 256 k-points, spin-polarised): from 39 s (bands at 109 k-points) to 62 s (bands at 320 k-points) on 16 vCPUs (Intel Xeon), summing to 4.0 min.", "BoltzTraP2, band interpolation and Boltzmann transport (12 atoms, 8 bands, 360 irreducible k-points): 5 s on 4 vCPUs (Intel Xeon).", "Together these used 64 vCPU-minutes."]}}